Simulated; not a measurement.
{"formula": "Sr2RhAg2", "space_group": "C2/m", "property": "plasma frequency and Fermi velocity", "method": {"name": "r²SCAN", "program": "The DFT code and BoltzTraP2 26.3.1", "known_error": "In our tests on 28 metals, its plasma frequencies missed the measured ones by 13% in the median and were mostly too high, most of all in the magnets Fe and FeSn, at 1.7 and 2.6 times the measured."}, "notes": ["BoltzTraP2 interpolated the bands from 1690 irreducible k-points. The sums over the Fermi surface are at 300 K, without spin–orbit coupling. The plasma frequency is Drude's, unscreened. All electrons are taken to have one mean free path λ, which isn't calculated. Correlations that make electrons heavier are left out."], "values": {"plasma_frequency_eV": 3.01, "rms_fermi_velocity_1e5_m_per_s": 4.76, "resistivity_times_mean_free_path_1e-16_ohm_m2": 27.7, "lowest_plasma_frequency_eV": 2.37, "highest_plasma_frequency_eV": 3.76, "resistivity_times_mean_free_path_along_best_axis_1e-16_ohm_m2": 18.3, "resistivity_times_mean_free_path_along_worst_axis_1e-16_ohm_m2": 40.3}, "structure": {"cell": {"a": 11.202, "b": 4.334, "c": 11.739, "beta": 112.54}, "sites": [["Sr", "4i", 0.0052, 0, 0.1609], ["Sr", "4i", 0.194, 0, 0.6284], ["Rh", "4i", 0.3108, 0, 0.1898], ["Ag", "4i", 0.307, 0, 0.9502], ["Ag", "4i", 0.4725, 0, 0.6069]], "relaxed_in": "r²SCAN", "starting_structure": "a calculated one from the Alexandria database"}, "ground_state": {"method": "r²SCAN", "program": "dft", "energy_above_hull_meV_per_atom": 81, "magnetic_order": "none"}, "notes_on_the_results": {"notes": ["The plasma frequency is 3.76 eV at 13° from the normal to the ab plane, 2.71 at 13° from a and 2.37 along b, with a root mean square of 3.01. On their own k-mesh, these sums have 0.40 states per eV and atom at the Fermi level.", "The resistivity times λ is 18.3 × 10⁻¹⁶ Ω m² at 16° from the normal to the ab plane, 34.7 at 16° from a and 40.3 along b, with a harmonic mean of 27.7."]}, "run_times": {"this_property": ["r²SCAN single point with band energies, 8 runs (10 atoms, 180 k-points): from 7 s (bands at 82 k-points) to 37 s (bands at 320 k-points) on 16 vCPUs, summing to 3.3 min.", "BoltzTraP2, band interpolation and Boltzmann transport, 4 runs (10 atoms, 5 bands): from 3 s (82 irreducible k-points) to 14 s (1,690 irreducible k-points) on 4 vCPUs, summing to 24 s.", "Together these used 54 vCPU-minutes."]}}